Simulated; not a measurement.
{"formula": "Mg3HgS4", "space_group": "Pmn2_1", "property": "phonon spectrum", "method": {"name": "harmonic phonons by finite displacements in r²SCAN", "program": "The DFT code for the forces and phonopy 4.13 for the interpolation, with our own scripts for the force constants and sums", "known_error": "In our tests of r²SCAN on insulators without moments, the highest optical frequency at Γ, without any longitudinal shift, was typically 1.3% from the measured one (91 crystals) and the entropy at 298 K 1.2% (62), with nine in ten within about 6 and 4%, but one soft polar mode was 30% too low."}, "notes": ["The force constants are from frozen waves at 8 distinct wavevectors, on a superlattice that is at least 13 Å across.", "The LO–TO splitting is from Born charges and ε∞ found by perturbation theory with r²SCAN.", "The optical frequencies at Γ are without the shift of the longitudinal modes.", "The sums over the modes are given whether or not the crystal survives to each temperature, and leave out anharmonicity and thermal expansion.", "An instability between the calculated wavevectors could be missed, as could a weak one to a uniform strain.", "The Debye temperature is that of a Debye spectrum with the same mean frequency, and can lie far from the usual one, which rests on the sound waves.", "The dispersion's lines are in the reciprocal axes of the conventional cell, and run from Γ up to the wave that doubles the primitive cell. A point with * is interpolated, which is least sure for the lowest branches, and can make a real mode imaginary. At ζ = 0 the longitudinal modes have their shift for that direction.", "Wavevectors q are in the reciprocal axes of the conventional cell.", "The values leave out spin–orbit coupling.", "The remaining notes are on the crystal's structure and ground state.", "The gap in r²SCAN is typically 20 to 30% too narrow, by our tests."], "structure": {"cell": {"a": 8.114, "b": 7.025, "c": 6.585}, "sites": [["Mg", "2a", 0, 0.1684, 0], ["Mg", "4b", 0.2501, 0.6662, 0.0005], ["Hg", "2a", 0, 0.8333, 0.4975], ["S", "2a", 0, 0.1791, 0.6277], ["S", "2a", 0, 0.8351, 0.1064], ["S", "4b", 0.2413, 0.3389, 0.1282]], "relaxed_in": "r²SCAN", "starting_structure": "a calculated one from the Alexandria database"}, "values": {"has_imaginary_modes": false, "highest_frequency_cm-1": 413, "optical_frequencies_at_gamma_cm-1": [37, 39, 46, 63, 70, 74, 82, 99, 115, 122, 123, 142, 152, 157, 187, 198, 207, 213, 222, 235, 237, 238, 258, 264, 271, 274, 277, 303, 304, 317, 329, 333, 336, 337, 338, 339, 340, 340, 340, 342, 344, 345, 346, 348, 357], "highest_longitudinal_frequency_at_gamma_cm-1": 413, "frequencies_at_zone_boundary_cm-1": {"q = (0, 1/2, 0)": [33, 34, 36, 39, 42, 48, 71, 79, 82, 91, 106, 118, 120, 122, 139, 151, 151, 153, 192, 205, 214, 226, 230, 234, 249, 260, 260, 269, 274, 280, 316, 317, 318, 318, 333, 335, 335, 336, 337, 339, 340, 341, 341, 343, 344, 350, 382, 400], "q = (0, 0, 1/2)": [34, 34, 35, 35, 42, 42, 77, 77, 81, 81, 101, 101, 116, 116, 138, 138, 154, 154, 204, 204, 218, 218, 234, 234, 260, 260, 263, 263, 280, 280, 329, 329, 329, 329, 334, 334, 336, 336, 340, 340, 340, 340, 342, 342, 350, 350, 381, 381], "q = (1/2, 0, 0)": [36, 36, 36, 36, 50, 50, 83, 83, 88, 88, 124, 124, 137, 137, 141, 141, 152, 152, 207, 207, 212, 212, 236, 236, 256, 256, 260, 260, 270, 270, 312, 312, 320, 320, 328, 328, 335, 335, 338, 338, 342, 342, 345, 345, 348, 348, 393, 393], "q = (0, 1/2, 1/2)": [37, 37, 41, 41, 42, 42, 90, 90, 102, 102, 108, 108, 108, 108, 111, 111, 174, 174, 193, 193, 205, 205, 232, 232, 248, 248, 276, 276, 280, 280, 325, 325, 332, 332, 335, 335, 339, 339, 339, 339, 342, 342, 343, 343, 364, 364, 375, 375], "q = (1/2, 0, 1/2)": [39, 39, 41, 41, 45, 45, 92, 92, 96, 96, 105, 105, 128, 128, 140, 140, 165, 165, 186, 186, 214, 214, 232, 232, 250, 250, 270, 270, 277, 277, 320, 320, 322, 322, 334, 334, 336, 336, 340, 340, 342, 342, 347, 347, 364, 364, 379, 379], "q = (1/2, 1/2, 0)": [40, 40, 41, 41, 47, 47, 90, 90, 96, 96, 117, 117, 134, 134, 145, 145, 164, 164, 181, 181, 222, 222, 228, 228, 253, 253, 264, 264, 271, 271, 308, 308, 310, 310, 334, 334, 336, 336, 340, 340, 344, 344, 347, 347, 361, 361, 383, 383], "q = (1/2, 1/2, 1/2)": [41, 41, 42, 42, 43, 43, 103, 103, 107, 107, 111, 111, 116, 116, 119, 119, 191, 191, 196, 196, 204, 204, 228, 228, 246, 246, 251, 251, 264, 264, 334, 334, 335, 335, 336, 336, 338, 338, 341, 341, 353, 353, 354, 354, 356, 356, 364, 364]}, "dispersion_cm-1": {"(ζ, 0, 0)": {"ζ = 0": [0, 0, 0, 37, 39, 46, 67, 70, 74, 82, 99, 115, 122, 123, 142, 152, 157, 187, 198, 207, 221, 222, 235, 237, 238, 258, 264, 271, 274, 277, 304, 311, 317, 329, 333, 336, 337, 338, 339, 340, 340, 341, 342, 345, 346, 348, 357, 408], "ζ = 1/4*": [22, 22, 39, 41, 42, 45, 74, 76, 85, 96, 103, 106, 126, 131, 141, 148, 159, 173, 199, 207, 214, 225, 232, 237, 248, 257, 260, 265, 272, 274, 311, 313, 318, 322, 327, 334, 336, 337, 337, 339, 340, 342, 343, 344, 348, 349, 374, 404], "ζ = 1/2": [36, 36, 36, 36, 50, 50, 83, 83, 88, 88, 124, 124, 137, 137, 141, 141, 152, 152, 207, 207, 212, 212, 236, 236, 256, 256, 260, 260, 270, 270, 312, 312, 320, 320, 328, 328, 335, 335, 338, 338, 342, 342, 345, 345, 348, 348, 393, 393]}, "(0, ζ, 0)": {"ζ = 0": [0, 0, 0, 37, 39, 46, 63, 70, 78, 82, 99, 115, 122, 123, 142, 152, 157, 187, 198, 208, 213, 222, 235, 237, 238, 264, 271, 271, 274, 277, 303, 304, 317, 329, 333, 337, 337, 338, 339, 340, 340, 342, 343, 344, 346, 348, 353, 413], "ζ = 1/4*": [23, 24, 36, 41, 45, 45, 66, 73, 84, 90, 104, 111, 117, 119, 131, 152, 154, 189, 190, 199, 214, 225, 232, 237, 243, 262, 267, 272, 274, 280, 309, 310, 311, 326, 335, 336, 336, 337, 339, 339, 340, 341, 342, 345, 345, 349, 367, 408], "ζ = 1/2": [33, 34, 36, 39, 42, 48, 71, 79, 82, 91, 106, 118, 120, 122, 139, 151, 151, 153, 192, 205, 214, 226, 230, 234, 249, 260, 260, 269, 274, 280, 316, 317, 318, 318, 333, 335, 335, 336, 337, 339, 340, 341, 341, 343, 344, 350, 382, 400]}, "(0, 0, ζ)": {"ζ = 0": [0, 0, 0, 37, 39, 46, 63, 74, 76, 82, 99, 115, 122, 123, 142, 152, 157, 187, 198, 207, 213, 222, 237, 238, 243, 258, 265, 271, 274, 277, 303, 312, 320, 329, 333, 336, 337, 339, 340, 340, 340, 342, 344, 345, 346, 348, 357, 405], "ζ = 1/4*": [24, 25, 37, 38, 41, 47, 67, 72, 84, 93, 97, 99, 113, 126, 134, 139, 143, 192, 196, 209, 215, 219, 238, 239, 245, 259, 264, 265, 272, 284, 314, 318, 325, 333, 334, 337, 337, 339, 340, 340, 340, 342, 343, 345, 348, 351, 356, 399], "ζ = 1/2": [34, 34, 35, 35, 42, 42, 77, 77, 81, 81, 101, 101, 116, 116, 138, 138, 154, 154, 204, 204, 218, 218, 234, 234, 260, 260, 263, 263, 280, 280, 329, 329, 329, 329, 334, 334, 336, 336, 340, 340, 340, 340, 342, 342, 350, 350, 381, 381]}}, "density_of_states": {"bin_width_cm-1": 25, "percent_of_modes": [0, 12, 1, 7, 8, 6, 2, 3, 6, 5, 9, 2, 5, 25, 5, 2, 0]}, "mean_frequency_cm-1": 222, "mean_frequency_by_element_cm-1": {"Mg": 257, "Hg": 57, "S": 237}, "debye_temperature_of_the_mean_frequency_K": 427, "widest_gap_cm-1": 18, "branch_groups": [{"branches": 6, "range_cm-1": [0, 50], "kinetic_energy_percent": {"Hg": 86}}, {"branches": 24, "range_cm-1": [63, 285], "kinetic_energy_percent": {"S": 65, "Mg": 31}}, {"branches": 18, "range_cm-1": [303, 413], "kinetic_energy_percent": {"Mg": 57, "S": 43}}], "zero_point_energy_meV_per_atom": 41.4, "vibrational_free_energy_meV_per_atom": {"50 K": 41, "100 K": 37, "200 K": 20, "298 K": -6, "600 K": -127, "1000 K": -347}, "vibrational_entropy_J_per_K_mol_atoms": {"50 K": 4.1, "100 K": 10.2, "200 K": 21.3, "298 K": 29.8, "600 K": 46.1, "1000 K": 58.6}, "isochoric_heat_capacity_J_per_K_mol_atoms": {"50 K": 5.9, "100 K": 12.2, "200 K": 19.6, "298 K": 22.2, "600 K": 24.2, "1000 K": 24.7}, "isochoric_specific_heat_at_298_K_J_per_g_K": 0.443, "mean_on_site_force_constant_N_per_m": {"Mg": 111, "Hg": 70, "S": 123}, "rms_displacement_along_one_axis_at_298_K_Å": {"Mg": 0.119, "Hg": 0.148, "S": 0.113}, "rms_displacement_along_one_axis_at_0_K_Å": {"Mg": 0.06, "Hg": 0.044, "S": 0.054}, "rms_displacement_by_axis_at_298_K_Å": {"Mg": {"a": 0.116, "b": 0.118, "c": 0.124}, "Hg": {"a": 0.145, "b": 0.149, "c": 0.15}, "S": {"a": 0.111, "b": 0.113, "c": 0.116}}}, "ground_state": {"method": "r²SCAN", "program": "dft", "energy_above_hull_meV_per_atom": 29, "magnetic_order": "none"}, "notes_on_the_results": {"notes": ["The zone's boundary is listed only where a wave doubles the cell. The softest mode there has 82% of its kinetic energy on Hg and 13% on S, and moves the atoms mostly along a. Hg moves furthest."]}, "run_times": {"this_property": ["r²SCAN single point (16 atoms, 4×4×4 k-mesh): 43 s on 4 vCPUs (AMD EPYC).", "r²SCAN single point, 118 runs: from 10 s (16 atoms, 4×4×4 k-mesh) to 50 s (32 atoms, 32 k-points) on 16 vCPUs, summing to 44 min.", "r²SCAN DFPT permittivity and Born charges with their ground state (16 atoms, 48 k-points, further k-points of its own for the field's response): 29 s on 16 vCPUs (AMD EPYC).", "phonopy, phonon spectrum and thermal properties from given force constants (16 atoms): 3 s on 4 vCPUs (AMD EPYC).", "phonopy, phonon density of states from given force constants (16 atoms): 2 s on 4 vCPUs (AMD EPYC).", "phonopy, phonon dispersion from given force constants (16 atoms): 2 s on 4 vCPUs (AMD EPYC).", "Together these used 12 vCPU-hours."]}}